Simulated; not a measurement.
{"formula": "ScPdBi", "space_group": "F-43m", "property": "relaxed structure and formation energy", "method": {"name": "r²SCAN", "program": "dft", "known_error": "On compounds other than oxides and halides in our tests, it missed measured formation enthalpies by 0.06 eV per atom and volumes by 1.6% on average. Its competing phases and elements may have used one too. Put on one zero, their energies agreed within 0.13 meV per atom in nine of ten, but about one magnetic run in fifty ended in another state."}, "notes": ["A learned potential took the relaxation's first steps, and DFT finished it. No distortion of lower symmetry was looked for, except any that an order of spins or orbitals brings, so the crystal may be unstable against one.", "The values with spin–orbit coupling rest on a further run, with no atom moved. All the others leave it out. In our tests on four compounds of Pb, formation energies lay 0.12 eV per atom below measured enthalpies on average without the coupling, and 0.03 below with it.", "The hull is built from a list of measured and predicted phases of these elements, in the same method. Most of those were relaxed by a learned potential and then loosely by DFT, which in a few left the potential's cell as it was.", "In our tests the cohesive energies of 22 transition metals missed by 0.4 eV per atom on average, and a compound carries its elements' errors in proportion.", "Without spin–orbit coupling, which lowers free atoms of Tl, Pb, Bi and Po, the cohesive energy is too high.", "Our list of phases has no other structure of this formula, so none was compared.", "The relaxed crystal is itself among the listed phases, one from the Materials Project.", "Its two gaps alone don't show whether spin–orbit coupling has inverted the bands.", "Without spin–orbit coupling, the gap in r²SCAN of a compound of Pb, Bi or Po can be far wider than the real one, as it is in PbTe and Bi₂Te₃."], "caution": "Some of these results are doubtful; see the notes after them.", "values": {"formation_energy_eV_per_atom": -0.909, "energy_above_hull_meV_per_atom": 0, "cohesive_energy_eV_per_atom": 4.38, "band_gap_eV": 0.25, "gap_is_direct": false, "least_direct_gap_eV": 0.54, "density_g_per_cm3": 8.84, "volume_Å3_per_atom": 22.56, "magnetic_order": "none", "formation_energy_with_spin_orbit_eV_per_atom": -0.865, "band_gap_with_spin_orbit_eV": 0.17, "least_direct_gap_with_spin_orbit_eV": 0.52, "dimensions_of_bonding": 3, "is_polar": false, "nearest_neighbours_Å": {"Pd–Bi": 2.8, "Sc–Pd": 2.8}, "neighbours": {"Sc": "4 Pd at 2.80 Å and 6 Bi at 3.23 Å", "Pd": "4 Sc at 2.80 Å and 4 Bi at 2.80 Å", "Bi": "4 Pd at 2.80 Å and 6 Sc at 3.23 Å"}, "lowest_mixture_of_other_formulas": [{"formula": "ScBi", "space_group": "P6_3/mmc", "share_of_atoms": 0.476, "formation_energy_eV_per_atom": -0.85, "structure_is_from": "our own calculations"}, {"formula": "ScPd3", "space_group": "Pm-3m", "share_of_atoms": 0.381, "formation_energy_eV_per_atom": -0.867, "structure_is_from": "the Materials Project"}, {"formula": "PdBi2", "space_group": "Fm-3m", "share_of_atoms": 0.143, "formation_energy_eV_per_atom": -0.214, "structure_is_from": "Alexandria"}], "energy_above_that_mixture_meV_per_atom": -143}, "structure": {"cell": {"a": 6.469}, "sites": [["Sc", "4a", 0, 0, 0], ["Pd", "4c", 0.25, 0.25, 0.25], ["Bi", "4b", 0.5, 0.5, 0.5]], "relaxed_in": "r²SCAN", "before_relaxation": {"source": "a calculated one from the Materials Project", "space_group": "F-43m", "cell": {"a": 6.478}, "sites": [["Sc", "4a", 0, 0, 0], ["Pd", "4c", 0.25, 0.25, 0.25], ["Bi", "4b", 0.5, 0.5, 0.5]]}}, "notes_on_the_results": {"notes": ["With a gap as narrow as this crystal's, r²SCAN can put the wrong valley lowest, as it does in Ge.", "The formation energy is relative to hcp Sc (ferromagnetic in r²SCAN, unlike the real metal; the moments lower it by about 40 meV per atom), fcc Pd (ferromagnetic in r²SCAN, unlike the real metal; the moments lower it by about 10 meV per atom) and rhombohedral Bi.", "The PdBi₂ in the mixture lies 18 meV per atom below a measured form, which is in space group C2/m (COD 9012855).", "No moments survive from a start with parallel spins.", "The band gap is indirect, from Γ to X. The least direct gap lies at Γ."]}, "run_times": {"relaxation_and_ground_state": ["The learned potential PET-MAD, first guess at the structure, which DFT may not use (3 atoms): 9 s on 4 vCPUs (AMD EPYC).", "r²SCAN single point, 5 runs (3 atoms): from 4 s (5×5×5 k-mesh, spin-polarised) to 7 s (8×8×8 k-mesh) on 4 vCPUs (Intel Xeon), summing to 26 s.", "r²SCAN relaxation (3 atoms, 7×7×7 k-mesh, 4 steps): 6 s on 4 vCPUs (Intel Xeon 6975P-C).", "r²SCAN single point with band energies, 2 runs (3 atoms, 7×7×7 k-mesh): 6 s (bands at 72 k-points) and 6 s (bands at 5 k-points) on 4 vCPUs.", "r²SCAN+SOC single point with band energies, 2 runs (3 atoms, 6×6×6 k-mesh): 5 s (bands at 9 k-points) and 14 s (with a search for the band edges over many further k-points) on 4 vCPUs (Intel Xeon).", "Together these used 4.8 vCPU-minutes."]}}